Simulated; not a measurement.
{"formula": "Sc2Rh5ZnSi2", "space_group": "P4/mbm", "property": "plasma frequency and Fermi velocity", "method": {"name": "r²SCAN", "program": "The DFT code and BoltzTraP2 26.3.1", "known_error": "In our tests on 28 metals, its plasma frequencies missed the measured ones by 13% in the median and were mostly too high, most of all in the magnets Fe and FeSn, at 1.7 and 2.6 times the measured."}, "notes": ["BoltzTraP2 interpolated the bands from 489 irreducible k-points. The sums over the Fermi surface are at 300 K, without spin–orbit coupling. The plasma frequency is Drude's, unscreened. All electrons are taken to have one mean free path λ, which isn't calculated. Correlations that make electrons heavier are left out."], "values": {"plasma_frequency_eV": 2.64, "rms_fermi_velocity_1e5_m_per_s": 4.77, "resistivity_times_mean_free_path_1e-16_ohm_m2": 35.6, "lowest_plasma_frequency_eV": 1.37, "highest_plasma_frequency_eV": 4.14, "resistivity_times_mean_free_path_along_best_axis_1e-16_ohm_m2": 15.2, "resistivity_times_mean_free_path_along_worst_axis_1e-16_ohm_m2": 109}, "structure": {"cell": {"a": 9.42, "c": 3.352}, "sites": [["Sc", "4g", 0.1722, 0.6722, 0], ["Rh", "2c", 0, 0.5, 0.5], ["Rh", "8j", 0.0705, 0.2073, 0.5], ["Zn", "2a", 0, 0, 0], ["Si", "4g", 0.3719, 0.8719, 0]], "relaxed_in": "r²SCAN", "starting_structure": "a calculated one from the Alexandria database"}, "ground_state": {"method": "r²SCAN", "program": "dft", "energy_above_hull_meV_per_atom": 0, "magnetic_order": "none"}, "notes_on_the_results": {"notes": ["The plasma frequency is 1.37 eV in the ab plane and 4.14 along c, with a root mean square of 2.64. On their own k-mesh, these sums have 0.17 states per eV and atom at the Fermi level.", "The resistivity times λ is 109 × 10⁻¹⁶ Ω m² in the ab plane and 15.2 along c, with a harmonic mean of 35.6."]}, "run_times": {"this_property": ["r²SCAN single point with band energies, 7 runs (20 atoms, 144 k-points): from 12 s (bands at 40 k-points) to 62 s (bands at 489 k-points) on 16 vCPUs, summing to 4.1 min.", "BoltzTraP2, band interpolation and Boltzmann transport, 4 runs (20 atoms): from 2 s (11 bands, 40 irreducible k-points) to 5 s (13 bands, 489 irreducible k-points) on 4 vCPUs (AMD EPYC), summing to 13 s.", "Together these used 66 vCPU-minutes."]}}